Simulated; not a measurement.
{"formula": "La2US5", "space_group": "Pnma", "property": "band gap", "method": {"name": "HSE06, without phonons or spin–orbit coupling", "program": "dft", "known_error": "We have no test on such magnets, and in our tests on four magnetic dioxides of actinides HSE06 missed the measured gap by 0.3 eV on average."}, "notes": ["HSE06 with spin–orbit coupling isn't set up here for magnets.", "Spin–orbit coupling, which is left out, splits a partly filled f shell, and may change this gap markedly.", "The remaining notes are on the crystal's structure and ground state.", "A partly filled 5f shell has several states in r²SCAN, and a calculation can end in one that is up to 0.1 eV per atom above the lowest, with another gap and another ranking of the magnetic orders.", "The ground state's moments on uranium are the spins alone, without the orbital moments that spin–orbit coupling brings. The real moments on uranium, and their order, may be quite different, or they may vanish.", "r²SCAN puts the filled 5f levels of uranium too high and the empty ones too low, so the real gap may be much wider than r²SCAN's.", "The ground state's band edges weren't searched for again with spin–orbit coupling, so its gap with that may be too wide. The ground state's two gaps alone don't show whether spin–orbit coupling has inverted the bands.", "r²SCAN can choose the wrong magnetic order, or give one to a crystal that really has none."], "caution": "The crystal's structure or ground state is in some doubt; see the notes after the results.", "structure": {"cell": {"a": 11.993, "b": 8.299, "c": 7.601}, "sites": [["La", "8d", 0.1753, 0.0015, 0.0288], ["U", "4c", 0.0094, 0.25, 0.5688], ["S", "4c", 0.0015, 0.25, 0.9533], ["S", "4c", 0.1876, 0.25, 0.3367], ["S", "4c", 0.2872, 0.25, 0.8099], ["S", "8d", 0.092, 0.5385, 0.6635]], "relaxed_in": "r²SCAN", "starting_structure": "a calculated one from the Materials Project"}, "values": {"band_gap_eV": 1.63, "gap_type": "direct", "valence_top_at": "Γ", "conduction_bottom_at": "Γ", "least_direct_gap_eV": 1.63, "band_gap_with_spin_orbit_eV": null}, "ground_state": {"method": "r²SCAN", "program": "dft", "energy_above_hull_meV_per_atom": 0, "band_gap_eV": 0.33, "band_gap_with_spin_orbit_eV": 0.11, "magnetic_order": "ferromagnetic", "kind_of_order_is_decided_in_this_method": false}, "notes_on_the_results": {"notes": ["Both edges belong to the majority spin.", "The remaining notes are on the crystal's structure and ground state.", "The magnetic order is undecided, since the lowest states are too close to rank with confidence.", "The gap depends on the order: in r²SCAN and on the same k-points, another state, with opposed spins and no net moment, has a gap that is 0.11 eV wider."]}, "run_times": {"this_property": ["HSE06 single point with band energies, 2 runs (32 atoms, 12 k-points, bands at 6 k-points, spin-polarised): 11 to 45 min each on 32 vCPUs (AMD EPYC).", "PBEsol+U single point, 2 runs (32 atoms, 4 k-points, spin-polarised): 36 s to 2.3 min each on 4 vCPUs (AMD EPYC).", "PBEsol+U search for the lowest filling of the orbitals (32 atoms, 4 k-points, spin-polarised, light settings): 11 min on 4 vCPUs (AMD EPYC).", "Together these used 31 vCPU-hours."]}}